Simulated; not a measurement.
{"formula": "Ba3Tb2O5Cl2", "space_group": "I4/mmm", "property": "infrared spectrum", "method": {"name": "r²SCAN, from the harmonic vibrations at Γ and the Born charges", "program": "our DFT code", "known_error": "In our tests of r²SCAN on 200 measured infrared and Raman lines of 41 crystals, half of the frequencies were within 1.6% and nine in ten within 7%, soft ones worst, but no intensity was compared with a measurement; none of those tests used our PAW files with 4f in the core."}, "notes": ["By symmetry, the optical modes are 4A1g + B1g + 5Eg, seen in Raman spectra alone; 5A2u + 6Eu, seen in infrared spectra alone; and B2u, seen in neither.", "Only a few kinds of bond are examined in naming a mode's motion, so it may also stretch others.", "The lines are at their harmonic, transverse frequencies, and a negative one is imaginary. Stability away from Γ wasn't calculated. Intensities are areas, averaged over directions and for a mole of the formula as it's written. A relative one has the largest as 100, and is null where symmetry forbids the line. Brackets give the direction of the field that is absorbed. Only the main shares of the kinetic energy are given.", "The remaining notes are on the crystal's structure and ground state.", "Tb is calculated as trivalent, with its 4f electrons held in the core, so their moment and levels are left out. Its PAW file is pslibrary's, regenerated with an added f projector that was set by agreement with VASP.", "Tb's filled 4f level can really lie above the anions' bands, and narrow the gap greatly.", "The gap in r²SCAN is usually too narrow, unless a real 4f level lies inside it."], "caution": "Some of these results are doubtful; see the notes after them.", "values": {"infrared_active_lines": 11, "strongest_line_cm-1": null, "as_calculated_for_the_unstable_structure": {"strongest_line_cm-1": 465, "its_intensity_km_per_mol": 2368, "total_intensity_km_per_mol": 7552, "highest_polar_longitudinal_frequency_cm-1": 720, "lines": [{"frequency_cm-1": -57, "symmetry": "Eu (⊥ c)", "relative_intensity": 23, "raman_active": false, "kinetic_energy": "Ba 73%, O 24%"}, {"frequency_cm-1": 44, "symmetry": "Eg", "relative_intensity": null, "raman_active": true, "kinetic_energy": "Ba 50%, Tb 34%"}, {"frequency_cm-1": 67, "symmetry": "A2u (∥ c)", "relative_intensity": 10, "raman_active": false, "kinetic_energy": "Ba 74%"}, {"frequency_cm-1": 95, "symmetry": "A1g", "relative_intensity": null, "raman_active": true, "kinetic_energy": "Ba 77%"}, {"frequency_cm-1": 98, "symmetry": "Eu (⊥ c)", "relative_intensity": 3, "raman_active": false, "kinetic_energy": "Ba 38%, Tb 25%, Cl 20%"}, {"frequency_cm-1": 114, "symmetry": "Eg", "relative_intensity": null, "raman_active": true, "kinetic_energy": "Tb 47%, Ba 39%"}, {"frequency_cm-1": 119, "symmetry": "A2u (∥ c)", "relative_intensity": 0, "raman_active": false, "kinetic_energy": "Ba 55%, Tb 40%"}, {"frequency_cm-1": 123, "symmetry": "Eu (⊥ c)", "relative_intensity": 16, "raman_active": false, "kinetic_energy": "Cl 71%, Ba 26%"}, {"frequency_cm-1": 137, "symmetry": "Eg", "relative_intensity": null, "raman_active": true, "kinetic_energy": "Cl 88%"}, {"frequency_cm-1": 147, "symmetry": "Eu (⊥ c)", "relative_intensity": 1, "raman_active": false, "kinetic_energy": "O 75%"}, {"frequency_cm-1": 165, "symmetry": "A1g", "relative_intensity": null, "raman_active": true, "kinetic_energy": "Tb 74%, Ba 18%"}, {"frequency_cm-1": 169, "symmetry": "A2u (∥ c)", "relative_intensity": 16, "raman_active": false, "kinetic_energy": "Cl 68%, Ba 23%"}, {"frequency_cm-1": 170, "symmetry": "B2u", "relative_intensity": null, "raman_active": false, "kinetic_energy": "O 100%"}, {"frequency_cm-1": 182, "symmetry": "B1g", "relative_intensity": null, "raman_active": true, "kinetic_energy": "O 100%"}, {"frequency_cm-1": 191, "symmetry": "A1g", "relative_intensity": null, "raman_active": true, "kinetic_energy": "Cl 93%"}, {"frequency_cm-1": 203, "symmetry": "Eg", "relative_intensity": null, "raman_active": true, "kinetic_energy": "O 84%, Tb 16%"}, {"frequency_cm-1": 205, "symmetry": "Eu (⊥ c)", "relative_intensity": 94, "raman_active": false, "kinetic_energy": "O 76%, Tb 20%"}, {"frequency_cm-1": 297, "symmetry": "A2u (∥ c)", "relative_intensity": 25, "raman_active": false, "kinetic_energy": "O 84%"}, {"frequency_cm-1": 374, "symmetry": "A1g", "relative_intensity": null, "raman_active": true, "kinetic_energy": "O 85%"}, {"frequency_cm-1": 464, "symmetry": "Eg", "relative_intensity": null, "raman_active": true, "kinetic_energy": "O 96%", "motion": "stretches Tb–O"}, {"frequency_cm-1": 465, "symmetry": "Eu (⊥ c)", "relative_intensity": 100, "raman_active": false, "kinetic_energy": "O 96%", "motion": "stretches Tb–O"}, {"frequency_cm-1": 685, "symmetry": "A2u (∥ c)", "relative_intensity": 31, "raman_active": false, "kinetic_energy": "O 96%", "motion": "stretches Tb–O"}]}}, "structure": {"cell": {"a": 4.444, "c": 24.975}, "sites": [["Ba", "2a", 0, 0, 0], ["Ba", "4e", 0, 0, 0.162], ["Tb", "4e", 0, 0, 0.4141], ["O", "2b", 0, 0, 0.5], ["O", "8g", 0, 0.5, 0.0975], ["Cl", "4e", 0, 0, 0.2944]], "relaxed_in": "r²SCAN", "starting_structure": "a calculated one from the Open Quantum Materials Database"}, "ground_state": {"method": "r²SCAN", "program": "our DFT code", "energy_above_hull_meV_per_atom": 6, "magnetic_order_without_4f_moments": "none"}, "notes_on_the_results": {"notes": ["The second strongest line, at 205 cm⁻¹, is 94% as strong as the strongest, so a small error could make them change places. No line or strength counts as a value, since the structure is unstable.", "The Born charges, as means over directions and each element's atoms, are 2.62 for Ba, 3.71 for Tb, −2.51 for O and −1.36 for Cl. A line's dipole needn't follow from the mean Born charges, since their principal values run from −3.55 to −1.80 for O.", "An imaginary frequency means that in r²SCAN the crystal would distort along that vibration. Moving the atoms along the vibration at 57i cm⁻¹ would lower the space group to Imm2 or Fmm2, or further, depending on how its components are combined."]}, "run_times": {"this_property": ["Our DFT code, r²SCAN DFPT Γ-point phonons, permittivity and Born charges with their ground state (12 atoms, 49 k-points, 128-point k-mesh for the field's response in a reduced basis, 576-point k-mesh for the sum of the electric susceptibility): 4.2 min on 16 vCPUs (Intel Xeon)."]}}